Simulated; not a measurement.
{"formula": "C16H16CdN6O8", "space_group": "P-1", "property": "large polarons", "method": {"name": "r²SCAN+rVV10, by Fröhlich's model and Feynman's solution of it, from the band masses, the Born charges and the vibrations at Γ, with the response to a field in r²SCAN", "program": "dft", "known_error": "In our tests on six simple semiconductors and halides, the electrons' coupling lay within 20% of the value that follows from measurements in five (listed by Devreese, arXiv:cond-mat/0004497) and was half of it in CuCl (whose measured phonon we took from memory), and holes, edges of d or f bands and compounds of Pb, Bi or Po weren't tested."}, "notes": ["Masses are in electron masses, at the polar phonons' energy from each band edge, and α is the Fröhlich coupling. The model leaves out short-range forces, which can trap a carrier whatever its α.", "Here k is in the reciprocal vectors of the cell that is given.", "The remaining notes are on the crystal's structure and ground state.", "The gap in r²SCAN+rVV10 is typically 20 to 30% too narrow, by our tests."], "caution": "Some of these results are doubtful; see the notes after them.", "values": {"electron_frohlich_coupling": 8.64, "electron_polaron_binding_meV": null, "electron_polaron_mass_m_e": null, "hole_frohlich_coupling": 6.65, "hole_polaron_binding_meV": null, "hole_polaron_mass_m_e": null, "mean_longitudinal_polar_phonon_meV": 31}, "structure": {"cell": {"a": 7.107, "b": 7.577, "c": 8.949, "alpha": 80.71, "beta": 80.33, "gamma": 64.88}, "sites": [["Cd", "1a", 0, 0, 0], ["C", "2i", 0.0873, 0.6775, 0.7682], ["C", "2i", 0.1607, 0.4947, 0.7148], ["C", "2i", 0.2473, 0.5431, 0.9877], ["C", "2i", 0.281, 0.3303, 0.8052], ["C", "2i", 0.3243, 0.3564, 0.9441], ["C", "2i", 0.3537, 0.1215, 0.7753], ["C", "2i", 0.4598, 0.8347, 0.4795], ["C", "2i", 0.4625, 0.1524, 0.3756], ["O", "2i", 0.0204, 0.1733, 0.6005], ["O", "2i", 0.1983, 0.8523, 0.2036], ["O", "2i", 0.2729, 0.5787, 0.349], ["O", "2i", 0.3076, 0.0112, 0.8806], ["N", "2i", 0.1282, 0.7018, 0.9023], ["N", "2i", 0.1487, 0.7508, 0.3195], ["N", "2i", 0.4712, 0.0529, 0.648], ["H", "2i", 0.0069, 0.1903, 0.2983], ["H", "2i", 0.1215, 0.4843, 0.6057], ["H", "2i", 0.2818, 0.5677, 0.0938], ["H", "2i", 0.2889, 0.8986, 0.4939], ["H", "2i", 0.2918, 0.2234, 0.3859], ["H", "2i", 0.4195, 0.2319, 0.0163], ["H", "2i", 0.4742, 0.7762, 0.7218], ["H", "2i", 0.483, 0.3173, 0.5425]], "relaxed_in": "r²SCAN+rVV10", "starting_structure": "a measured one from the Crystallography Open Database"}, "ground_state": {"method": "r²SCAN+rVV10", "program": "dft", "energy_above_hull_meV_per_atom": 371, "magnetic_order": "none"}, "notes_on_the_results": {"notes": ["ε∞ is 2.92 and ε₀ is 4.29, and 1/ε∞ − 1/ε₀, as a mean over directions, is 0.110. The longitudinal polar modes that screen most lie between 10 and 178 meV. One mean stands for them only roughly.", "Electrons, at the zone-boundary point k = (0, 0, 0.5): the conductivity mass is 7.3, and α uses ⟨√m⟩² = 12. Summed over the polar modes, α is 8.64, and with a mean phonon of 31 meV the length √(ħ/2mω) is 3.2 Å. The polaron is bound by 333 meV, and its mass is 3300. With the band's anisotropy, the coupling is taken to add to the polaron's mass as α = 13.24 would in a round band. By direction and band, the masses run from about 3.0 to 43 or more, so one mass stands for them only roughly. The polaron's binding and mass count as no value, since so strongly coupled a carrier may well trap itself and hop, which a large polaron's model doesn't describe.", "Holes, at the zone-boundary point k = (0.5, 0.5, 0.5): the conductivity mass is 6.4, and α uses ⟨√m⟩² = 6.6. Summed over the polar modes, α is 6.65, and with a mean phonon of 30 meV the length √(ħ/2mω) is 4.3 Å. The polaron is bound by 232 meV, and its mass is 92. The polaron's binding and mass count as no value, since so strongly coupled a carrier may well trap itself and hop, which a large polaron's model doesn't describe."]}, "run_times": {"this_property": ["r²SCAN+rVV10 finite-difference Γ-point phonons with their ground state (47 atoms, 24 k-points): 6.7 min on 16 vCPUs (AMD EPYC).", "r²SCAN DFPT permittivity and Born charges with their ground state (47 atoms, 24 k-points, further k-points of its own for the field's response): 31 s on 16 vCPUs (Intel Xeon).", "r²SCAN+rVV10 single point with band energies, 2 runs (47 atoms, 24 k-points, bands at 189 k-points): 16 to 31 s each on 16 vCPUs.", "Together these used 2.1 vCPU-hours."]}}